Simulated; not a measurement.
{"formula": "Y3Mg3RhCuAl", "space_group": "P-6", "property": "relaxed structure and formation energy", "method": {"name": "r²SCAN", "program": "dft", "known_error": "On alloys and other crystals with few anions or none in our tests, it missed measured formation enthalpies by 0.05 eV per atom and volumes by 1.5% on average. Its competing phases and elements may have used any of our builds. Put on one zero, their energies agreed within 0.13 meV per atom in nine of ten, but about one magnetic run in fifty ended in another state."}, "notes": ["A learned potential took the relaxation's first steps, and DFT finished it. No distortion of lower symmetry was looked for, except any that an order of spins or orbitals brings, so the crystal may be unstable against one.", "The hull is built from a list of measured and predicted phases of these elements, in the same method. Most of those were relaxed by a learned potential and then loosely by DFT, which in a few left the potential's cell as it was.", "In our tests the cohesive energies of 22 transition metals missed by 0.4 eV per atom on average, and a compound carries its elements' errors in proportion.", "The states at the Fermi level are averaged over about 0.1 eV.", "Our list of phases has no other structure of this formula, so none was compared."], "values": {"formation_energy_eV_per_atom": -0.41, "energy_above_hull_meV_per_atom": 13, "cohesive_energy_eV_per_atom": 3.79, "band_gap_eV": 0.0, "states_at_fermi_level_per_eV_per_atom": 0.84, "unenhanced_sommerfeld_coefficient_mJ_per_K2_per_mol_of_atoms": 1.98, "density_g_per_cm3": 4.47, "volume_Å3_per_atom": 22.02, "magnetic_order": "none", "dimensions_of_bonding": 3, "is_polar": false, "nearest_neighbours_Å": {"Mg–Cu": 2.68, "Y–Rh": 2.87, "Mg–Al": 2.95}, "neighbours": {"Y": "2 Rh at 2.87 Å (83° apart), 2 Al at 3.16 Å, 1 Cu at 3.20 Å and 6 Mg (2 at 3.29, 2 at 3.33 and 2 at 3.42 Å)", "Mg": "2 Cu at 2.68 Å (90° apart), 1 Al at 2.95 Å, 1 Rh at 3.04 Å, 2 Mg at 3.27 Å and 6 Y (2 at 3.29, 2 at 3.33 and 2 at 3.42 Å)", "Rh": "6 Y at 2.87 Å and 3 Mg at 3.04 Å", "Cu": "6 Mg at 2.68 Å and 3 Y at 3.20 Å", "Al": "3 Mg at 2.95 Å and 6 Y at 3.16 Å"}, "shortest_distances_of_other_pairs_Å": {"Y–Y": 3.74, "Rh–Rh": 3.8, "Cu–Cu": 3.8, "Al–Al": 3.8}, "lowest_mixture_of_other_formulas": [{"formula": "YMg2", "space_group": "P6_3/mmc", "share_of_atoms": 0.333, "formation_energy_eV_per_atom": -0.108, "structure_is_from": "the Materials Project"}, {"formula": "YRhAl", "space_group": "Pnma", "share_of_atoms": 0.333, "formation_energy_eV_per_atom": -0.956, "structure_is_by_analogy": true}, {"formula": "Y2MgCu2", "space_group": "P4/mbm", "share_of_atoms": 0.212, "formation_energy_eV_per_atom": -0.232, "structure_is_from": "the Materials Project"}, {"formula": "Y5Mg13Cu5", "space_group": "Cmcm", "share_of_atoms": 0.122, "formation_energy_eV_per_atom": -0.157, "structure_is_from": "the Materials Project"}], "energy_above_that_mixture_meV_per_atom": 13}, "structure": {"cell": {"a": 7.759, "c": 3.802}, "sites": [["Y", "3j", 0.3044, 0.0641, 0], ["Mg", "3k", 0.0856, 0.6577, 0.5], ["Rh", "1b", 0, 0, 0.5], ["Cu", "1c", "1/3", "2/3", 0], ["Al", "1f", "2/3", "1/3", 0.5]], "relaxed_in": "r²SCAN", "before_relaxation": {"source": "a calculated one from the Open Quantum Materials Database", "space_group": "P-6", "cell": {"a": 7.64, "c": 3.922}, "sites": [["Y", "3j", 0.3102, 0.0678, 0], ["Mg", "3k", 0.0881, 0.6626, 0.5], ["Rh", "1b", 0, 0, 0.5], ["Cu", "1c", "1/3", "2/3", 0], ["Al", "1f", "2/3", "1/3", 0.5]]}}, "notes_on_the_results": {"notes": ["The formation energy is relative to hcp Y (ferromagnetic in r²SCAN, unlike the real metal; the moments lower that metal by about 40 meV per Y atom), hcp Mg, fcc Rh, fcc Cu and fcc Al.", "No lower state came from starting with parallel or opposed spins. The first, coarse run had moments, which died in the relaxation."]}, "run_times": {"relaxation_and_ground_state": ["The learned potential PET-MAD, first guess at the structure, which DFT may not use (9 atoms): 11 s on 4 vCPUs (Intel Xeon).", "r²SCAN single point, 8 runs (9 atoms): from 10 s (225 k-points, light settings) to 25 s (637 k-points) on 4 vCPUs (AMD EPYC), summing to 2.3 min.", "r²SCAN single point, 5 runs (spin-polarised, light settings): from 12 s (18 atoms, 5×5×5 k-mesh) to 47 s (18 atoms, 162 k-points) on 16 vCPUs (AMD EPYC), summing to 2.6 min.", "r²SCAN relaxation, 3 runs (9 atoms, 5 steps): from 19 s (637 k-points) to 25 s (250 k-points, spin-polarised) on 16 vCPUs (AMD EPYC), summing to 65 s.", "r²SCAN single point with band energies (9 atoms, 250 k-points, bands at 152 k-points): 13 s on 16 vCPUs (AMD EPYC).", "Together these used 72 vCPU-minutes."]}}